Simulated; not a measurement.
{"formula": "Y6Si2BiTe3", "space_group": "C2/m", "property": "plasma frequency and Fermi velocity", "method": {"name": "r²SCAN+rVV10", "program": "The DFT code and BoltzTraP2 26.3.1", "known_error": "In our tests on 28 metals, its plasma frequencies missed the measured ones by 13% in the median and were mostly too high, most of all in the magnets Fe and FeSn, at 1.7 and 2.6 times the measured."}, "notes": ["BoltzTraP2 interpolated the bands from 1171 irreducible k-points. The sums over the Fermi surface are at 300 K, without spin–orbit coupling. The plasma frequency is Drude's, unscreened. All electrons are taken to have one mean free path λ, which isn't calculated. Correlations that make electrons heavier are left out."], "values": {"plasma_frequency_eV": 2.86, "rms_fermi_velocity_1e5_m_per_s": 6.46, "resistivity_times_mean_free_path_1e-16_ohm_m2": 39.6, "lowest_plasma_frequency_eV": 2.59, "highest_plasma_frequency_eV": 3.11, "resistivity_times_mean_free_path_along_best_axis_1e-16_ohm_m2": 34.2, "resistivity_times_mean_free_path_along_worst_axis_1e-16_ohm_m2": 47.8}, "structure": {"cell": {"a": 18.831, "b": 4.275, "c": 8.673, "beta": 103.77}, "sites": [["Y", "4i", 0.1694, 0, 0.1124], ["Y", "4i", 0.1746, 0, 0.5674], ["Y", "4i", 0.4872, 0, 0.745], ["Si", "4i", 0.3318, 0, 0.6638], ["Bi", "2a", 0, 0, 0], ["Te", "2c", 0, 0, 0.5], ["Te", "4i", 0.3375, 0, 0.1659]], "relaxed_in": "r²SCAN+rVV10", "starting_structure": "a calculated one from the Alexandria database"}, "ground_state": {"method": "r²SCAN+rVV10", "program": "dft", "energy_above_hull_meV_per_atom": 11, "magnetic_order": "none"}, "notes_on_the_results": {"notes": ["The plasma frequency is 3.11 eV along b, 2.86 at 30° from [101] and 2.59 at 11° from [10−1], with a root mean square of 2.86. On their own k-mesh, these sums have 0.21 states per eV and atom at the Fermi level.", "The resistivity times λ is 34.2 × 10⁻¹⁶ Ω m² along b, 38.9 at 29° from the normal to the ab plane and 47.8 at 7° from [10−1], with a harmonic mean of 39.6."]}, "run_times": {"this_property": ["r²SCAN+rVV10 single point with band energies, 7 runs (12 atoms, 135 k-points): from 16 s (bands at 168 k-points) to 58 s (bands at 1,171 k-points) on 16 vCPUs (AMD EPYC), summing to 3.2 min.", "BoltzTraP2, band interpolation and Boltzmann transport, 4 runs (12 atoms): from 3 s (3 bands, 69 irreducible k-points) to 5 s (4 bands, 1,171 irreducible k-points) on 4 vCPUs (AMD EPYC), summing to 14 s.", "Together these used 53 vCPU-minutes."]}}